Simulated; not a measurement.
{"formula": "LaAuBi", "space_group": "R-3m", "property": "Bader charges", "method": {"name": "r²SCAN+rVV10, with Bader's analysis of the density", "program": "our DFT code", "known_error": "In our tests on over 100 crystals, our DFT code's and VASP's mean charges of an element differed by 0.01 e in the median, and by about 0.3 e at most, in perchlorates, where our DFT code's match a calculation with all the electrons."}, "notes": ["Sites are numbered by element in the order of the structure's list, and are given only where an element's atoms differ by 0.05 e or more.", "A Bader charge is not an oxidation state: in a salt it's usually smaller, and in an alloy it also counts how the atoms share the space.", "Our own script averages the atoms' charges, and gives any maximum of the density on a bond between two like atoms of a non-metal or metalloid to those atoms.", "Electrons between the atoms, as in an electride, count as an atom's unless the density has a maximum there.", "The values leave out spin–orbit coupling."], "caution": "The crystal's structure or ground state is in some doubt; see the notes after the results.", "structure": {"cell": {"a": 4.936, "c": 24.678}, "sites": [["La", "6c", 0, 0, 0.2419], ["Au", "6c", 0, 0, 0.3757], ["Bi", "3a", 0, 0, 0], ["Bi", "3b", 0, 0, 0.5]], "relaxed_in": "r²SCAN+rVV10", "starting_structure": "a calculated one from the Alexandria database"}, "values": {"mean_charges_e": {"La": 1.6, "Au": -0.96, "Bi": -0.63}, "charges_of_unlike_sites_e": {"Bi1": -0.13, "Bi2": -1.13}, "mean_basin_volumes_Å3": {"La": 24.0, "Au": 25.8, "Bi": 37.0}}, "ground_state": {"method": "r²SCAN+rVV10", "program": "our DFT code", "energy_above_hull_meV_per_atom": 59, "magnetic_order": "none"}, "notes_on_the_results": {"notes": ["The remaining notes are on the crystal's structure and ground state.", "Another structure of this formula, one built by analogy with a form of LaAuSb, in space group P6_3/mmc, lies 29 meV per atom below the crystal.", "Spin–orbit coupling takes the ground state's density of states at the Fermi level from 0.26 to 0.18 per eV per atom."]}, "run_times": {"this_property": ["Our DFT code, r²SCAN+rVV10 single point with Bader charges (6 atoms, 500 k-points): 24 s on 4 vCPUs (AMD EPYC)."]}}